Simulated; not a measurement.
{"formula": "Pt2TeSe3", "space_group": "C2/m", "property": "band gap under pressure", "method": {"name": "r²SCAN+rVV10, from cells of slightly less and more volume with the shape and atoms relaxed, at 0 K", "program": "dft", "known_error": "In our tests of r²SCAN on nine mostly stiff crystals without moments, the gap's dE/d ln V was on average 1.0 eV from the measured one and its dE/dP 7 meV per GPa, though a soft crystal's error per GPa can be many times that."}, "notes": ["Its molecules, chains or layers are only weakly bound to one another, so the modulus, and any slope per GPa, is rough.", "The remaining notes are on the crystal's structure and ground state.", "Without spin–orbit coupling, a narrow gap in r²SCAN+rVV10 of a compound of Sb, Te, Hg or Tl can be too wide as well as too narrow."], "caution": "Some of these results are doubtful; see the notes after them.", "values": {"gap_slope_with_pressure_meV_per_GPa": null, "gap_slope_with_log_volume_eV": null, "least_direct_gap_slope_with_log_volume_eV": null, "hydrostatic_bulk_modulus_GPa": 24.8}, "structure": {"cell": {"a": 15.853, "b": 3.764, "c": 13, "beta": 131.43}, "sites": [["Pt", "4i", 0.2456, 0, 0.1201], ["Pt", "4i", 0.253, 0, 0.6249], ["Te", "4i", 0.1233, 0, 0.1916], ["Se", "4i", 0.1472, 0, 0.7079], ["Se", "4i", 0.362, 0, 0.5468], ["Se", "4i", 0.3615, 0, 0.0506]], "relaxed_in": "r²SCAN+rVV10", "starting_structure": "a calculated one from the Alexandria database"}, "ground_state": {"method": "r²SCAN+rVV10", "program": "dft", "energy_above_hull_meV_per_atom": 34, "band_gap_eV": 0.11, "band_gap_with_spin_orbit_eV": 0.05, "magnetic_order": "none"}, "notes_on_the_results": {"notes": ["With 1% less and more volume (steps of 0.01 in ln V), and the shape and atoms relaxed, the pressure changes by +0.26 and −0.23 GPa, which is a bulk modulus of 24.8 GPa. Each 1% of volume changes a by 0.46%, b by 0.06% and c by 0.07%, and the angles too.", "The r²SCAN+rVV10 gap falls under 0.05 eV, which counts as none, when squeezed, so no slope is given. From the squeezed cell to the stretched one, the conduction bands begin 0.049, 0.113 and 0.175 eV above the top of the valence bands.", "Spin–orbit coupling more than halves the gap in r²SCAN+rVV10, so these values, which leave it out, may be far off."]}, "run_times": {"this_property": ["r²SCAN+rVV10 relaxation in a fixed cell, 9 runs (12 atoms, 120 k-points): from 10 s (1 step) to 52 s (5 steps) on 16 vCPUs, summing to 3.4 min.", "r²SCAN+rVV10 single point with band energies, 3 runs (12 atoms, 80 k-points): from 10 s to 44 s (both of those: bands at 130 k-points) on 16 vCPUs, summing to 65 s.", "Together these used 71 vCPU-minutes."]}}